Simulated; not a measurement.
{"formula": "Cu2InGaTe4", "space_group": "I-4", "property": "band gap under pressure", "method": {"name": "r²SCAN+rVV10, from cells of slightly less and more volume with the shape and atoms relaxed, at 0 K", "program": "dft", "known_error": "In our tests of r²SCAN on nine mostly stiff crystals without moments, the gap's dE/d ln V was on average 1.0 eV from the measured one and its dE/dP 7 meV per GPa, though a soft crystal's error per GPa can be many times that."}, "notes": ["The slopes leave out spin–orbit coupling, which can change them.", "The remaining notes are on the crystal's structure and ground state.", "r²SCAN+rVV10 puts Cu's and Ag's filled d levels too high, so such a compound's gap is typically 0.6 to 1.1 eV too narrow, and can close.", "With spin–orbit coupling a gap in r²SCAN+rVV10 is usually too narrow, so it needn't be nearer the real one than the gap without."], "structure": {"cell": {"a": 6.096, "c": 12.202}, "sites": [["Cu", "2a", 0, 0, 0], ["Cu", "2c", 0, 0.5, 0.25], ["In", "2b", 0, 0, 0.5], ["Ga", "2d", 0, 0.5, 0.75], ["Te", "8g", 0.2273, 0.2377, 0.1299]], "relaxed_in": "r²SCAN+rVV10", "starting_structure": "a calculated one from the Materials Project"}, "values": {"gap_slope_with_pressure_meV_per_GPa": 75.6, "gap_slope_with_log_volume_eV": -4.15, "least_direct_gap_slope_with_log_volume_eV": -4.15, "hydrostatic_bulk_modulus_GPa": 54.8}, "ground_state": {"method": "r²SCAN+rVV10", "program": "dft", "energy_above_hull_meV_per_atom": 4, "band_gap_eV": 0.64, "band_gap_with_spin_orbit_eV": 0.45, "magnetic_order": "none"}, "notes_on_the_results": {"notes": ["With 2% less and more volume (steps of 0.02 in ln V), and the shape and atoms relaxed, the pressure changes by +1.15 and −1.04 GPa, which is a bulk modulus of 54.8 GPa. Each 1% of volume changes a by 0.33% and c by 0.33%.", "The r²SCAN+rVV10 gap changes by +83 meV when squeezed and by −82 meV when stretched, so dE/d ln V is −4.15 eV and dE/dP is 75.6 meV per GPa.", "The gap stays direct, so the least direct gap has nearly the same slope."]}, "run_times": {"this_property": ["r²SCAN+rVV10 relaxation in a fixed cell, 5 runs (8 atoms, 200 k-points): from 9 s (1 step) to 17 s (3 steps) on 16 vCPUs (AMD EPYC), summing to 63 s.", "r²SCAN+rVV10 single point with band energies, 3 runs (8 atoms, 5×5×5 k-mesh, bands at 37 k-points): 20 to 23 s each on 4 vCPUs (AMD EPYC), summing to 65 s.", "Together these used 21 vCPU-minutes."]}}